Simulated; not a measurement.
{"formula": "Sc3HfAl8", "space_group": "R3m", "property": "surface energy and work function", "of": {"face": "(0 0 0 1)", "terminations": ["Sc, with Al at 0.55 Å, Sc at 1.10 Å, 3 Al at 2.74 Å and Hf at 4.35 Å beneath it as cut", "3 Al, with Sc at 1.61 Å, Al at 2.15 Å and Hf at 2.69 Å beneath it as cut"]}, "method": {"name": "r²SCAN on a slab", "program": "dft", "known_error": "In our r²SCAN tests, work functions were 0.2 eV too low on average and up to 0.7 (37 faces of 16 crystals), and five elements' mean surface energies within 21% of measurement; compounds' are untested."}, "notes": ["The surface stress is rough: in our test on one face of a metal, it went from 0.8 to 1.9 N/m with the mesh and the thickness.", "The cut breaks 36.8 Sc–Al (3.13 to 3.15 Å), 12.3 Al–Al (2.67 Å) and 4.1 Sc–Sc (3.26 Å) bonds per nm², for the two new faces together.", "The slab's two sides differ, so its energy and stress are their means, and any pair of numbers is in the order of the terminations.", "The slab is bare and stoichiometric. A learned potential (PET-OMat) chose its cut and starting positions, from which r²SCAN relaxed it, with its middle held. A reconstruction may have been missed, and no other thickness was tried.", "The values leave out spin–orbit coupling."], "values": {"mean_surface_energy_J_per_m2": 1.45, "work_function_eV": [3.52, 4.47], "mean_tensile_surface_stress_averaged_over_directions_N_per_m": 1.6, "outer_atoms_move_out_from_slab_middle_A": [{"Sc": -0.13}, {"Al": -0.02}]}, "structure": {"cell": {"a": 5.316, "c": 26.062}, "sites": [["Sc", "3a", 0, 0, 0], ["Sc", "3a", 0, 0, 0.125], ["Sc", "3a", 0, 0, 0.5007], ["Hf", "3a", 0, 0, 0.6252], ["Al", "3a", 0, 0, 0.3127], ["Al", "3a", 0, 0, 0.8127], ["Al", "9b", 0.1671, 0.8329, 0.3953], ["Al", "9b", 0.1665, 0.8335, 0.8969]], "relaxed_in": "r²SCAN", "starting_structure": "a calculated one from the Alexandria database", "slab": {"atoms": 24, "thickness_A": 17.4, "surface_cell": {"a": 5.32, "b": 5.32, "gamma": 120.0}}}, "ground_state": {"method": "r²SCAN", "program": "dft", "energy_above_hull_meV_per_atom": 2, "magnetic_order": "none"}, "notes_on_the_results": {"notes": ["Another cut of this face gives 1.44 J/m², as the mean of its two sides."]}, "run_times": {"this_property": ["The learned potential PET-OMat, first guess at the structure, which DFT may not use (12 atoms): 10 s on 4 vCPUs (AMD EPYC).", "The learned potential PET-OMat, screening and relaxations of candidate slabs, 3 runs (at most 112 atoms): from 77 s (1 face) to 4.6 min (12 faces) on 16 vCPUs (AMD EPYC), summing to 7.8 min.", "r²SCAN relaxation in a fixed cell, 5 runs (cell with vacuum): from 17 s (24 atoms, 49 k-points, 4 steps) to 3.2 min (72 atoms, 16 k-points, 6 steps) on 16 vCPUs (Intel Xeon), summing to 6.0 min.", "r²SCAN single point, 9 runs: from 19 s (24 atoms, 121 k-points, cell with vacuum) to 5.4 min (72 atoms, 36 k-points, cell with vacuum) on 16 vCPUs (Intel Xeon), summing to 15 min.", "Together these used 7.7 vCPU-hours.", "These runs were for 5 cuts of its faces together."]}}